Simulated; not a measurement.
{"formula": "RbGdCu2P2", "space_group": "P-3m1", "property": "relaxed structure and formation energy", "method": {"name": "r²SCAN", "program": "dft", "known_error": "On compounds other than oxides and halides in our tests, it missed measured formation enthalpies by 0.06 eV per atom and volumes by 1.6% on average. Its competing phases and elements may have used any of our builds. Put on one zero, their energies agreed within 0.13 meV per atom in nine of ten, but about one magnetic run in fifty ended in another state."}, "notes": ["A learned potential took the relaxation's first steps, and DFT finished it. No distortion of lower symmetry was looked for, except any that an order of spins or orbitals brings, so the crystal may be unstable against one.", "The hull is built from a list of measured and predicted phases of these elements, in the same method. Most of those were relaxed by a learned potential and then loosely by DFT, which in a few left the potential's cell as it was.", "In our tests the cohesive energies of 22 transition metals missed by 0.4 eV per atom on average, and a compound carries its elements' errors in proportion.", "The states at the Fermi level are averaged over about 0.1 eV.", "Our list of phases has no other structure of this formula, so none was compared.", "r²SCAN can choose the wrong magnetic order in a metal."], "caution": "Some of these results are doubtful; see the notes after them.", "structure": {"cell": {"a": 4.023, "c": 9.067}, "sites": [["Rb", "1a", 0, 0, 0], ["Gd", "1b", 0, 0, 0.5], ["Cu", "2d", "1/3", "2/3", 0.29], ["P", "2d", "1/3", "2/3", 0.7004]], "relaxed_in": "r²SCAN", "before_relaxation": {"source": "a calculated one from the Alexandria database", "space_group": "P-3m1", "cell": {"a": 4.052, "c": 9.104}, "sites": [["Rb", "1a", 0, 0, 0], ["Gd", "1b", 0, 0, 0.5], ["Cu", "2d", "1/3", "2/3", 0.2911], ["P", "2d", "1/3", "2/3", 0.6984]]}}, "values": {"formation_energy_eV_per_atom": -0.824, "energy_above_hull_meV_per_atom": 0, "cohesive_energy_eV_per_atom": 4.05, "band_gap_eV": 0.0, "states_at_fermi_level_per_eV_per_atom": 0.12, "unenhanced_sommerfeld_coefficient_mJ_per_K2_per_mol_of_atoms": 0.28, "density_g_per_cm3": 5.64, "volume_Å3_per_atom": 21.18, "magnetic_order": "antiferromagnetic", "kind_of_order_is_decided_in_this_method": false, "net_moment_μB_per_formula_unit": 0.0, "dimensions_of_bonding": 3, "is_polar": false, "nearest_neighbours_Å": {"Cu–P": 2.32, "Gd–P": 2.95, "Rb–Cu": 3.51}, "neighbours": {"Rb": "6 Cu at 3.51 Å, 6 P at 3.57 Å and 6 Rb at 4.02 Å", "Gd": "6 P at 2.95 Å and 6 Cu at 3.00 Å [GdP₆ octahedron, angles 86 to 94°]", "Cu": "3 P at 2.32 Å, 3 Gd at 3.00 Å and 3 Rb at 3.51 Å [CuP₃ trigonal plane]", "P": "3 Cu at 2.32 Å, 3 Gd at 2.95 Å and 3 Rb at 3.57 Å [PCu₃Gd₃Rb₃ tricapped trigonal prism]"}, "lowest_mixture_of_other_formulas": [{"formula": "RbCu2P", "space_group": "P2/m", "share_of_atoms": 0.667, "formation_energy_eV_per_atom": -0.31, "structure_is_from": "our own calculations"}, {"formula": "GdP", "space_group": "Fm-3m", "share_of_atoms": 0.333, "formation_energy_eV_per_atom": -1.79, "structure_is_from": "the Materials Project"}], "energy_above_that_mixture_meV_per_atom": -20}, "notes_on_the_results": {"notes": ["Through its 6 P, Gd shares edges with 6 Gd and 6 Cu, and corners with 6 Cu. Through its 3 P, Cu shares edges with 3 Gd, and corners with 3 Gd and 6 Cu (Cu–P–Cu 120°). That count leaves out Rb.", "The formation energy is relative to bcc Rb, ferromagnetic hcp Gd, fcc Cu and black P (measured enthalpies usually start from red P or else from white P, which lies higher).", "The relaxed crystal is itself among the listed phases, one from Alexandria.", "The magnetic order is undecided, since the lowest states are too close to rank with confidence.", "It has no gap, as the valence and conduction bands overlap, by at least 0.69 eV."]}, "run_times": {"relaxation_and_ground_state": ["The learned potential PET-OMat, first guess at the structure, which DFT may not use (6 atoms): 9 s on 4 vCPUs (AMD EPYC).", "r²SCAN single point, 7 runs (spin-polarised): from 6 s (6 atoms, 72 k-points) to 27 s (12 atoms, 150 k-points, light settings) on 4 vCPUs (Intel Xeon), summing to 98 s.", "r²SCAN single point, 4 runs (spin-polarised): from 13 s (12 atoms, 200 k-points, light settings) to 48 s (24 atoms, 144 k-points, light settings) on 16 vCPUs (Intel Xeon), summing to 97 s.", "r²SCAN relaxation (6 atoms, 324 k-points, spin-polarised, 5 steps): 11 s on 16 vCPUs (Intel Xeon).", "r²SCAN single point with band energies, 3 runs (12 atoms, 441 k-points, spin-polarised): from 11 s (bands at 12 k-points) to 50 s (bands at 338 k-points) on 16 vCPUs (Intel Xeon), summing to 98 s.", "Together these used 62 vCPU-minutes."]}}